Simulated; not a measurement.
{"formula": "SnSiS3", "space_group": "P2_1/c", "property": "electric field gradients and quadrupole couplings", "method": {"name": "r²SCAN+rVV10", "program": "dft", "known_error": "In our tests on 74 crystals, 83 quadrupole couplings of various elements lay typically 10% from the measured ones, and within 25% four times in five, though small ones can be far off."}, "notes": ["The gradients are for atoms at rest. Vzz is the tensor's principal value of largest size. A coupling is the size of eQVzz/h, for the isotope's tabulated quadrupole moment Q (Stone, IAEA, INDC(NDS)-0833, 2021). A site's number counts its element's sites in the structure's order.", "Spin–orbit coupling is left out, which can move the gradients at and beside Sn. In our tests it moved some heavy elements' by next to nothing, and Bi's in Bi₂Se₃ by over half.", "The remaining notes are on the crystal's structure and ground state.", "The gap in r²SCAN+rVV10 is typically 20 to 30% too narrow, by our tests."], "values": {"sites": {"Sn": {"Vzz_1e21_V_per_m2": -13.8, "asymmetry": 0.06}, "Si": {"Vzz_1e21_V_per_m2": 1.34, "asymmetry": 0.79}, "S1": {"Vzz_1e21_V_per_m2": 9.11, "asymmetry": 0.68, "Vzz_axis": "towards a neighbouring Si", "isotope": "33S", "quadrupole_coupling_size_MHz": 15.3, "highest_NQR_line_MHz": 8.21}, "S2": {"Vzz_1e21_V_per_m2": 7.67, "asymmetry": 0.61, "Vzz_axis": "at 15° to its shortest bond (to Si)", "isotope": "33S", "quadrupole_coupling_size_MHz": 12.9, "highest_NQR_line_MHz": 6.82}, "S3": {"Vzz_1e21_V_per_m2": -13.3, "asymmetry": 0.72, "Vzz_axis": "at 88° to its shortest bond (to Si)", "isotope": "33S", "quadrupole_coupling_size_MHz": 22.4, "highest_NQR_line_MHz": 12.1}}}, "structure": {"cell": {"a": 7.249, "b": 10.421, "c": 6.641, "beta": 105.9}, "sites": [["Sn", "4e", 0.134, 0.0671, 0.2861], ["Si", "4e", 0.3073, 0.7156, 0.4839], ["S", "4e", 0.0551, 0.6739, 0.9043], ["S", "4e", 0.2233, 0.5215, 0.4229], ["S", "4e", 0.4967, 0.7295, 0.7979]], "relaxed_in": "r²SCAN+rVV10", "starting_structure": "a calculated one from the Alexandria database"}, "ground_state": {"method": "r²SCAN+rVV10", "program": "dft", "energy_above_hull_meV_per_atom": 0, "magnetic_order": "none"}, "notes_on_the_results": {"notes": ["By Löwdin's projections, S1's p orbital along the axis of Vzz holds 1.35 electrons, and the two across it 1.64 each on average; S2's p orbital along the axis of Vzz holds 1.36 electrons, and the two across it 1.62 each on average; S3's p orbital along the axis of Vzz holds 1.79 electrons, and the two across it 1.40 each on average. These counts move charge from anions to cations, so they compare only between sites with like neighbours, and to about 0.03 electron. In our tests such counts followed large changes of a gradient, but not always those of about 10%."]}, "run_times": {"this_property": ["r²SCAN+rVV10 single point with electric field gradients (20 atoms, 90 k-points): 13 s on 16 vCPUs (AMD EPYC).", "r²SCAN+rVV10 single point (20 atoms, 90 k-points): 16 s on 16 vCPUs (AMD EPYC).", "Together these used 7.7 vCPU-minutes."]}}